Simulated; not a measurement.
{"formula": "Ba(OH)I", "space_group": "Pnma", "property": "point defect", "of": {"defect": "N on O's site"}, "method": {"name": "HSE06 supercell at one k-point, with the atoms held where r²SCAN+rVV10 left them after a search in PBEsol, and corrected for its size", "program": "VASP 6.6.1, with our DFT code for the band gap and the permittivities, and pydefect 0.10.1 for the correction"}, "notes": ["Charges from +3 to −1 were calculated, in a supercell of 64 atoms whose images lie 12.0 Å apart. There, at one mean-value k-point, away from Γ, VASP relaxed 19 defect structures with PBEsol, and then, with r²SCAN+rVV10, the best at each charge that the defect held. A relaxation stops, often at its first step in the second functional, once it is predicted to gain under 4 meV more in the first or 8 meV in the second, and that gain is counted. One that runs out of steps may have up to 50 meV left. The size correction (after Kumagai and Oba) uses a static permittivity of 7.2 to 9.9 by axis.", "Only the nearest neighbours are listed, so longer bonds may be left out.", "The remaining notes are on the crystal's structure and ground state.", "The gap in r²SCAN+rVV10 is typically 20 to 30% too narrow, by our tests.", "With spin–orbit coupling a gap in r²SCAN+rVV10 is usually too narrow, so it needn't be nearer the real one than the gap without."], "caution": "Some of these results are doubtful; see the notes after them.", "values": {"host_band_gap_eV": 5.27, "stable_charges": [2, 1, 0, -1], "transition_levels": [{"charges": "+2/+1", "above_valence_band_eV": 0.58, "below_conduction_band_eV": 4.69}, {"charges": "+1/0", "above_valence_band_eV": 1.84, "below_conduction_band_eV": 3.44}, {"charges": "0/-1", "above_valence_band_eV": 2.74, "below_conduction_band_eV": 2.54}]}, "structure": {"cell": {"a": 7.981, "b": 4.481, "c": 11.002}, "sites": [["Ba", "4c", 0.1884, 0.25, 0.0813], ["O", "4c", 0.3676, 0.25, 0.4646], ["H", "4c", 0.285, 0.25, 0.4005], ["I", "4c", 0.4695, 0.25, 0.8195]], "relaxed_in": "r²SCAN+rVV10", "starting_structure": "a calculated one from the Materials Project"}, "ground_state": {"method": "r²SCAN+rVV10", "program": "our DFT code", "energy_above_hull_meV_per_atom": 0, "magnetic_order": "none"}, "notes_on_the_results": {"notes": ["VASP then ran HSE06 on five of the defect's structures and on the perfect cell, with the atoms held. Those are the states that were stable in r²SCAN or might become so, and the hybrid hasn't tested any other charge. The valence-band top is the perfect cell's highest level, moved by r²SCAN's step from its k-point to the true top, and the gap of 5.3 eV is HSE06's by our DFT code. These values leave out spin–orbit coupling, which narrows the ground state's gap by 0.28 eV.", "As the Fermi level rises through the gap, the defect's charge goes from +2 to +1, then 0, then −1. (+2/+1) lies 0.58 eV above the valence-band top and 4.69 eV below the conduction-band bottom. (+1/0) lies 1.84 eV above the valence-band top and 3.44 eV below the conduction-band bottom. (0/−1) lies 2.74 eV above the valence-band top and 2.54 eV below the conduction-band bottom.", "Counting from the valence-band top, the study from r²SCAN+rVV10's energies, in the same gap, has (+2/+1) at 0.56 eV; (+1/0) at 1.60 eV; (0/−1) at 2.72 eV.", "At a charge of −1, it has 1 H at 1.03 Å, where O had 1 H at 0.97 Å. At a charge of 0, with one unpaired electron and 89% of the atoms' spin on one N, it has 1 H at 1.03 Å, where O had 1 H at 0.97 Å. At a charge of +1, it has 1 H at 1.03 Å, where O had 1 H at 0.97 Å, and lies 0.7 Å off the site, and 2 H atoms have moved 1.4 to 1.6 Å off their sites. At a charge of +2, with one unpaired electron and 72% of the atoms' spin on one N, it has 1 H at 1.04 Å, where O had 1 H at 0.97 Å, and lies 0.7 Å off the site, and one H atom has moved 1.9 Å towards the defect's site.", "At a charge of +2, HSE06 leaves a force of 0.8 eV/Å, net of any in the perfect cell, on an atom, so that state might gain up to some tenths of an eV by relaxing.", "In the study in r²SCAN, the last hole at a charge of +2 is bound hardly more deeply, if at all, than one that traps itself in the perfect crystal, which gains 0.57 eV with its self-interaction avoided. So it may belong or pass to the host, and that charge may not be stable. HSE06 often makes so wide a gap too narrow, by a few tenths of an eV or, in the widest, by over 2 eV, so levels may lie further from one edge or both than is given, and one just inside the true gap may be missed."], "on_the_method": {"known_error": "Only two deep acceptors' levels were checked, which were 0.06 and 0.13 eV deeper than measured."}}, "run_times": {"this_property": ["Our DFT code, r²SCAN single point, 2 runs (16 atoms): 10 s (30 k-points) and 23 s (108 k-points) on 4 vCPUs (AMD EPYC).", "Our DFT code, r²SCAN single point with band energies (16 atoms, 30 k-points, bands at 66 k-points): 23 s on 16 vCPUs (Intel Xeon).", "Our DFT code, r²SCAN single point with band energies, 2 runs (16 atoms, 30 k-points): 13 s (bands at 6 k-points) and 14 s (bands at 9 k-points) on 4 vCPUs (AMD EPYC).", "Our DFT code, HSE06 single point with band energies (16 atoms, 20 k-points, bands at 2 k-points): 66 s on 16 vCPUs (AMD EPYC).", "Our DFT code, r²SCAN single point with band energies (16 atoms, 72 k-points, bands at 4 k-points): 18 s on 4 vCPUs (Intel Xeon).", "Our DFT code, r²SCAN DFPT Γ-point phonons, permittivity and Born charges with their ground state (16 atoms, 30 k-points, further k-points of its own for the field's response): 44 s on 16 vCPUs (AMD EPYC).", "pydefect, finite-size charge corrections, 25 runs: 2 to 4 s each on 4 vCPUs, summing to 62 s.", "Its runs, timed or not, include those on the perfect crystal, and the semilocal search for the defect's structures."]}}